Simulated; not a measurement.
{"formula": "AgAuCl4", "space_group": "C2/c", "property": "large polarons", "method": {"name": "r²SCAN+rVV10, by Fröhlich's model and Feynman's solution of it, from the band masses, the Born charges and the vibrations at Γ, with the response to a field in r²SCAN", "program": "dft", "known_error": "In our tests on six simple semiconductors and halides, the electrons' coupling lay within 20% of the value that follows from measurements in five (listed by Devreese, arXiv:cond-mat/0004497) and was half of it in CuCl (whose measured phonon we took from memory), and holes, edges of d or f bands and compounds of Pb, Bi or Po weren't tested."}, "notes": ["Spin–orbit coupling is left out. Where an edge is made of the levels of Au, other than s levels, it can change that carrier's mass severalfold, and the other values change with the mass.", "Masses are in electron masses, at the polar phonons' energy from each band edge, and α is the Fröhlich coupling. The model leaves out short-range forces, which can trap a carrier whatever its α.", "Here k is in the reciprocal vectors of the cell that is given.", "The remaining notes are on the crystal's structure and ground state.", "r²SCAN+rVV10 puts Cu's and Ag's filled d levels too high, so such a compound's gap is typically 1 to 2 eV too narrow, and can close."], "caution": "Some of these results are doubtful; see the notes after them.", "values": {"electron_frohlich_coupling": null, "electron_polaron_binding_meV": null, "electron_polaron_mass_m_e": null, "hole_frohlich_coupling": null, "hole_polaron_binding_meV": null, "hole_polaron_mass_m_e": null, "mean_longitudinal_polar_phonon_meV": null}, "structure": {"cell": {"a": 12.405, "b": 4.024, "c": 13.041, "beta": 117.84}, "sites": [["Ag", "4e", 0, 0.4836, 0.25], ["Au", "4a", 0, 0, 0], ["Cl", "8f", 0.1206, 0.016, 0.4087], ["Cl", "8f", 0.1404, 0.3197, 0.6502]], "relaxed_in": "r²SCAN+rVV10", "starting_structure": "a measured one from the Crystallography Open Database"}, "ground_state": {"method": "r²SCAN+rVV10", "program": "dft", "energy_above_hull_meV_per_atom": 0, "magnetic_order": "none"}, "notes_on_the_results": {"notes": ["A polar vibration is so soft that the coupling depends on small errors in the forces. The lowest polar one lies at 31 cm⁻¹, and its kinetic energy is 60% Au and 35% Cl. Adding (2.5 meV)² to the square of each vibration's energy changes the coupling by more than our limit of 8%.", "ε∞ is 4.74 and ε₀ is 6.65, and 1/ε∞ − 1/ε₀, as a mean over directions, is 0.0607. The longitudinal polar modes that screen most lie between 6 and 42 meV. One mean stands for them only roughly. Of all this, only ε∞ counts as a value.", "Electrons, at the zone-boundary point k = (1, 0, 0): the conductivity mass is 1.1, and α uses ⟨√m⟩² = 1.2. Summed over the polar modes, α is 2.33, and with a mean phonon of 14 meV the length √(ħ/2mω) is 15.1 Å. The polaron is bound by 32.5 meV, and its mass is 1.8. With the band's anisotropy, the coupling is taken to add to the polaron's mass as α = 2.69 would in a round band. By direction and band, the masses run from about 0.60 to 4.4 or more, so one mass stands for them only roughly. None of these numbers for the electrons counts as a value, since they rest on that soft vibration.", "Holes, at the zone-boundary point k = (1, 0, 0): the conductivity mass is 1.3, and α uses ⟨√m⟩² = 1.4. Summed over the polar modes, α is 2.39, and with a mean phonon of 13 meV the length √(ħ/2mω) is 14.1 Å. The polaron is bound by 32.6 meV, and its mass is 2.3. With the band's anisotropy, the coupling is taken to add to the polaron's mass as α = 2.69 would in a round band. By direction and band, the masses run from about 0.85 to 3.1 or more, so one mass stands for them only roughly. Another valley at a point near k = (1, 0.36, 0), 0.10 eV further from the gap, is left out. None of these numbers for the holes counts as a value, since they rest on that soft vibration.", "With so narrow a calculated gap, ε∞ and a light band's mass can be far off, and the polarons' values with them."]}, "run_times": {"this_property": ["r²SCAN+rVV10 finite-difference Γ-point phonons with their ground state (12 atoms, 162 k-points): 95 s on 16 vCPUs (AMD EPYC).", "r²SCAN DFPT permittivity and Born charges with their ground state (12 atoms, 162 k-points, further k-points of its own for the field's response): 59 s on 16 vCPUs (AMD EPYC).", "r²SCAN+rVV10 single point with band energies, 4 runs (12 atoms, 108 k-points): from 8 s (bands at 9 k-points) to 14 s (bands at 105 k-points) on 16 vCPUs (AMD EPYC), summing to 40 s.", "Together these used 52 vCPU-minutes."]}}